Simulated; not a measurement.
{"series": "The ions of GaMeₙ(dmae), in the gas", "what_changes": "the number of Me ligands, n", "about": "These values are gathered from the members' own records, and the series may have further members that aren't given here. A pair of members is compared in the methods that have both. The methods disagree on it if two put it in opposite orders, each by more than any stated margin, and it's otherwise too close to tell if one is within that margin. Signs are counted likewise. A percentage is null where the mean size is within the margin. Agreement between methods doesn't show that they're right.", "quantities": [{"quantity": "the vertical ionisation energy, in eV", "methods_and_checks": ["Single points in PySCF, in a triple-zeta basis with diffuse functions (quadruple zeta for CCSD(T)), on ωB97X-D3(BJ) structures, with a shared spin–orbit shift and, unless the value is vertical, zero-point energy. A member may never have been made. The check that follows covers only the members that are marked as within it. On 58 measured vertical ionisation energies of main-group molecules (all closed-shell, and mostly halides, hydrides and organics), ωB97M-V is off by a mean of 0.14 eV (1.3%), which passes the limit of 3% that was set beforehand, as do its trends."], "members": [{"member": "Ga(dmae)", "ωB97M-V": 7.97, "PBE0-D3(BJ)": 7.74, "r²SCAN-D4": 7.68, "B2GP-PLYP-D3(BJ)": 7.85, "CCSD(T)": 7.99}, {"member": "GaMe(dmae)", "ωB97M-V": 6.33, "PBE0-D3(BJ)": 6.3, "r²SCAN-D4": 6.35, "B2GP-PLYP-D3(BJ)": 6.26}, {"member": "GaMe2(dmae)", "ωB97M-V": 8.39, "PBE0-D3(BJ)": 8.03, "r²SCAN-D4": 7.81, "B2GP-PLYP-D3(BJ)": 8.52}], "agreement": {"margin": 0.05, "all methods": {"on_each_member's_sign": {"agree": 3, "disagree": 0}, "on_each_pair's_order": {"agree": 3, "disagree": 0}}, "PBE0-D3(BJ) against ωB97M-V": {"on_each_member's_sign": {"agree": 3, "disagree": 0}, "on_each_pair's_order": {"agree": 3, "disagree": 0}, "mean_difference": -0.207, "mean_absolute_difference_as_percent_of_the_mean_size": 2.7, "mean_absolute_difference_in_changes_between_members_as_percent_of_their_mean_size": 16.0}, "r²SCAN-D4 against ωB97M-V": {"on_each_member's_sign": {"agree": 3, "disagree": 0}, "on_each_pair's_order": {"agree": 3, "disagree": 0}, "mean_difference": -0.283, "mean_absolute_difference_as_percent_of_the_mean_size": 3.9, "mean_absolute_difference_in_changes_between_members_as_percent_of_their_mean_size": 29.1}, "B2GP-PLYP-D3(BJ) against ωB97M-V": {"on_each_member's_sign": {"agree": 3, "disagree": 0}, "on_each_pair's_order": {"agree": 3, "disagree": 0}, "mean_difference": -0.02, "mean_absolute_difference_as_percent_of_the_mean_size": 1.4, "mean_absolute_difference_in_changes_between_members_as_percent_of_their_mean_size": 12.1}}}, {"quantity": "the adiabatic ionisation energy, in eV", "methods_and_checks": ["Single points in PySCF, in a triple-zeta basis with diffuse functions (quadruple zeta for CCSD(T)), on ωB97X-D3(BJ) structures, with a shared spin–orbit shift and, unless the value is vertical, zero-point energy. A member may never have been made. Each ion has the lowest form that any start reached. Other isomers weren't searched for, and may lie lower. The check that follows covers only the members that are marked as within it. On 34 measured adiabatic ionisation energies of main-group molecules (mostly small hydrides, halides and alkyls, and none of Ga, In, Sn or Zn), ωB97M-V is off by a mean of 0.16 eV (1.6%), which passes the limit of 3% that was set beforehand, as do its trends."], "members": [{"member": "Ga(dmae)", "ωB97M-V": 7.59, "PBE0-D3(BJ)": 7.44, "r²SCAN-D4": 7.38, "B2GP-PLYP-D3(BJ)": 7.46, "CCSD(T)": 7.54}, {"member": "GaMe(dmae)", "ωB97M-V": 5.09, "PBE0-D3(BJ)": 5.11, "r²SCAN-D4": 5.21, "B2GP-PLYP-D3(BJ)": 5.04}, {"member": "GaMe2(dmae)", "ωB97M-V": 7.98, "PBE0-D3(BJ)": 7.79, "r²SCAN-D4": 7.64, "B2GP-PLYP-D3(BJ)": 7.88}], "agreement": {"margin": 0.05, "all methods": {"on_each_member's_sign": {"agree": 3, "disagree": 0}, "on_each_pair's_order": {"agree": 3, "disagree": 0}}, "PBE0-D3(BJ) against ωB97M-V": {"on_each_member's_sign": {"agree": 3, "disagree": 0}, "on_each_pair's_order": {"agree": 3, "disagree": 0}, "mean_difference": -0.107, "mean_absolute_difference_as_percent_of_the_mean_size": 1.7, "mean_absolute_difference_in_changes_between_members_as_percent_of_their_mean_size": 7.3}, "r²SCAN-D4 against ωB97M-V": {"on_each_member's_sign": {"agree": 3, "disagree": 0}, "on_each_pair's_order": {"agree": 3, "disagree": 0}, "mean_difference": -0.143, "mean_absolute_difference_as_percent_of_the_mean_size": 3.2, "mean_absolute_difference_in_changes_between_members_as_percent_of_their_mean_size": 15.9}, "B2GP-PLYP-D3(BJ) against ωB97M-V": {"on_each_member's_sign": {"agree": 3, "disagree": 0}, "on_each_pair's_order": {"agree": 3, "disagree": 0}, "mean_difference": -0.0933, "mean_absolute_difference_as_percent_of_the_mean_size": 1.4, "mean_absolute_difference_in_changes_between_members_as_percent_of_their_mean_size": 2.8}}}, {"quantity": "the peak of the total cross section for ionisation by electrons, in Å²", "methods_and_checks": ["The binary-encounter-Bethe (BEB) model, on PySCF's Hartree–Fock orbitals with its threshold moved to DFT's ionisation energy, or on G₀W₀'s levels from ωB97X-D3(BJ). Both have core potentials beyond Ne. On 13 measured peak cross sections of main-group molecules (etchants, CO2 and halides of Si, Ga, Ge and Sn), BEB on Hartree–Fock's levels is off by a mean of 1.54 Å² (20.6%), and it misses the limits that were set beforehand (20% in values, 50% in their differences, and 85% of those with the right sign). On those 13, BEB on G₀W₀'s levels is off by 22.7%, and misses the limits too. On 7 more (alcohols, oxides of nitrogen and C2H2), which are too few to judge, the two are off by 12.5% and 20.6%, or 16.1% and 19.5% with a rough value for SiMe4."], "members": [{"member": "Ga(dmae)", "BEB on Hartree–Fock's levels": 16.7, "BEB on G₀W₀'s levels": 18.9}, {"member": "GaMe(dmae)", "BEB on Hartree–Fock's levels": 19.6, "BEB on G₀W₀'s levels": 22.1}, {"member": "GaMe2(dmae)", "BEB on Hartree–Fock's levels": 22.3, "BEB on G₀W₀'s levels": 25.0}], "agreement": {"BEB on G₀W₀'s levels against BEB on Hartree–Fock's levels": {"on_each_member's_sign": {"agree": 3, "disagree": 0}, "on_each_pair's_order": {"agree": 3, "disagree": 0}, "mean_difference": 2.47, "mean_absolute_difference_as_percent_of_the_mean_size": 12.6, "mean_absolute_difference_in_changes_between_members_as_percent_of_their_mean_size": 8.9}}}, {"quantity": "the mean static electronic polarisability, in Å³", "methods_and_checks": ["ωB97M-V without its VV10 term, in PySCF, with all electrons in x2c-TZVPPall and diffuse functions. The polarisability is the electronic part alone, from the dipole in small static fields. The check that follows covers only the members that are marked as within it. On 16 measured polarisabilities (of hydrides, halides, three metallocenes and OsO4), ωB97M-V is off by a mean of 0.31 Å³ (3.6%), which passes the limit of 6% that was set beforehand, as do its trends."], "members": [{"member": "Ga(dmae)", "ωB97M-V": 14.7}, {"member": "GaMe(dmae)", "ωB97M-V": 16.6}, {"member": "GaMe2(dmae)", "ωB97M-V": 16.9}]}]}